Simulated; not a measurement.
{"formula": "CuGaO2", "space_group": "R-3m", "property": "lattice thermal conductivity", "of": {"temperature_K": 300}, "method": {"name": "the phonons' Boltzmann equation with three-phonon, four-phonon and isotope scattering, and wave-like tunnelling between branches, on forces from r²SCAN", "program": "The DFT code, phono3py 4.13 and FourPhonon 1.3, with our own scripts for the force constants", "known_error": "In our test of r²SCAN near 300 K on 44 crystals that are bonded in three dimensions, it lay typically 13% above single crystals' measured values and 50% above polycrystals', and one in ten was off by a factor of 2."}, "notes": ["The crystal is taken as perfectly ordered, and any mixing of its elements on one kind of site, as in a solid solution, would usually lower the conductivity, and greatly if their masses differ widely.", "The conductivity is a mean over directions, for the perfect lattice as it is at 0 K, whether or not that survives to this temperature.", "The force constants were fitted to the forces in 108 randomly displaced supercells, with Born charges found by perturbation theory with r²SCAN.", "The strongest bonds set the cubic forces' share, which says little of a loosely held atom.", "The carriers' medians are weighted by the heat that each mode carries, and that of the free path needn't be the product of the other two. These medians follow whichever modes still carry the heat, so more scattering can raise them.", "Branches are counted from the lowest at each wavevector.", "The phonons' mesh has 3,969 wavevectors, and a listed mode's share of the heat is that of all its equivalent wavevectors together. The modes nearest Γ also stand for the longer waves that the mesh misses, so their shares, and those of the lowest frequencies, depend on the mesh.", "The grains' walls are taken to scatter every phonon.", "Wavevectors q are in the reciprocal axes of the conventional cell.", "The remaining notes are on the crystal's structure and ground state.", "r²SCAN puts Cu's and Ag's filled d levels too high, so such a compound's gap is typically 0.8 to 1.5 eV too narrow, and can close."], "structure": {"cell": {"a": 2.966, "c": 17.148}, "sites": [["Cu", "3a", 0, 0, 0], ["Ga", "3b", 0, 0, 0.5], ["O", "6c", 0, 0, 0.1079]], "relaxed_in": "r²SCAN", "starting_structure": "a calculated one from the Materials Project"}, "values": {"conductivity_W_per_m_K": 30, "conductivity_by_axis_W_per_m_K": {"a": 23, "b": 23, "c": 43}, "isotopically_pure_conductivity_W_per_m_K": 30, "conductivity_in_100_nm_grains_W_per_m_K": 14, "lattice_thermal_diffusivity_mm2_per_s": 10, "isochoric_heat_capacity_MJ_per_m3_K": 2.93, "heat_carriers": {"median_free_path_nm": 140, "median_speed_km_per_s": 3.9, "median_lifetime_ps": 28, "percent_of_heat_capacity_that_carries_half_the_heat": 0.77}, "frequency_below_which_heat_is_carried_cm-1": {"50%": 67, "90%": 213}, "percent_of_heat_by_frequency_cm-1": {"0 to 50": 28, "50 to 100": 32, "100 to 150": 17, "150 to 200": 11, "200 to 250": 5, "250 to 300": 2, "300 to 350": 1, "over 350": 4}, "percent_of_heat_by_branch": {"1": 23, "2": 21, "3": 31, "4": 8, "5": 10, "6": 2, "7 to 12": 4}, "modes_that_carry_the_most_heat": [{"branch": 1, "at": "q = (1/21, 0, 0)", "equivalent_wavevectors": 6, "frequency_cm-1": 14, "speed_km_per_s": 2.3, "lifetime_ps": 990, "percent_of_heat": 4.4}, {"branch": 3, "at": "q = (0, 1/21, 1/3)", "equivalent_wavevectors": 6, "frequency_cm-1": 62, "speed_km_per_s": 8.1, "lifetime_ps": 66, "percent_of_heat": 3.3}, {"branch": 3, "at": "q = (0, 0, 1/3)", "equivalent_wavevectors": 2, "frequency_cm-1": 58, "speed_km_per_s": 8.9, "lifetime_ps": 120, "percent_of_heat": 3.2}, {"branch": 3, "at": "q = (1/21, 0, 1/3)", "equivalent_wavevectors": 6, "frequency_cm-1": 63, "speed_km_per_s": 8.1, "lifetime_ps": 64, "percent_of_heat": 3.1}, {"branch": 3, "at": "q = (1/21, 0, 0)", "equivalent_wavevectors": 6, "frequency_cm-1": 39, "speed_km_per_s": 6.0, "lifetime_ps": 99, "percent_of_heat": 2.9}, {"branch": 2, "at": "q = (1/21, 0, 1/3)", "equivalent_wavevectors": 6, "frequency_cm-1": 38, "speed_km_per_s": 4.5, "lifetime_ps": 160, "percent_of_heat": 2.4}, {"branch": 1, "at": "q = (0, 0, 1/3)", "equivalent_wavevectors": 2, "frequency_cm-1": 15, "speed_km_per_s": 2.3, "lifetime_ps": 1000, "percent_of_heat": 1.8}, {"branch": 2, "at": "q = (0, 0, 1/3)", "equivalent_wavevectors": 2, "frequency_cm-1": 15, "speed_km_per_s": 2.3, "lifetime_ps": 1000, "percent_of_heat": 1.8}], "heat_capacity_weighted_anharmonic_linewidth_percent_of_frequency": 1.7, "cubic_forces_at_classical_thermal_displacements_percent_of_harmonic": 16, "four_phonon_percent_of_heat_carrying_phonons_scattering": 14, "tunnelling_percent_of_conductivity": 0}, "ground_state": {"method": "r²SCAN", "program": "dft", "energy_above_hull_meV_per_atom": 0, "magnetic_order": "none"}, "notes_on_the_results": {"notes": ["The conductivity would be 25% higher without four-phonon scattering, and 1% higher in the relaxation-time approximation.", "Our own correction for the longest sound waves, which phono3py's mesh samples poorly, gives 12% of the conductivity.", "A separate calculation of its harmonic spectrum, by frozen waves, found no imaginary mode at its own wavevectors."]}, "run_times": {"this_property": ["Drawing of randomly displaced supercells: 1 s on 4 vCPUs (Intel Xeon).", "r²SCAN single point, 108 runs: from 9 s (16 atoms, 3×3×3 k-mesh) to 65 s (32 atoms, 18 k-points) on 4 vCPUs, summing to 58 min.", "r²SCAN single point, 4 runs (32 atoms): from 14 s to 46 s (both of those: 48 k-points) on 16 vCPUs, summing to 1.8 min.", "r²SCAN DFPT permittivity and Born charges with their ground state (4 atoms, 432 k-points, 576-point k-mesh for the field's response in a reduced basis): 61 s on 4 vCPUs (AMD EPYC).", "phono3py and FourPhonon, phonon Boltzmann transport with three-phonon scattering and randomly sampled four-phonon processes, after a fit of force constants to given forces (4 atoms, 3,969 three-phonon q-points): 5.1 min on 16 vCPUs (AMD EPYC).", "Together these used 5.8 vCPU-hours."]}}